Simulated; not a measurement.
{"fragment": "N", "formula": "N", "covered_by": "CH2CHCH2*, 3 in the cell, or 2.9 a nm²", "face": "Ru(0001)", "about": "Part of a network of reactions for the thermal atomic layer deposition of Ru on itself. The slab was cut from the crystal at rev-vdW-DF2's lattice (a = 2.711, c = 4.276 Å), and is 6.4 Å thick, with its lowest 50% of atoms held. In rev-vdW-DF2's tests of this slab with Cl, CO and an adatom, a finer k-mesh than the energies' moved an energy of adsorption by up to 0.01 eV (0.5%), a wider cell (where the site was the same) by 0.01 eV (0.6%), and more held layers by 0.07 eV (3.3%), where the percentages are of those energies' mean size.", "method": "Plane-wave PAW DFT in our DFT code. rev-vdW-DF2 made the structures and vibrations, from starts that learned potentials proposed, and r²SCAN+rVV10, optB88-vdW and RPBE are single points on those structures. optB88-vdW is close kin to rev-vdW-DF2, so their agreement shows little. RPBE has no dispersion, so it binds large fragments too weakly, to the slab and to each other. A star marks what is adsorbed. Energies are electronic, with no zero-point energy unless they say so. PET-MAD ran with D3 dispersion. The slab is Ru64, with its lowest 32 atoms held, in a cell of 1.02 nm² by 22.5 Å, with a dipole correction. Its k-mesh is 2×2 shifted for structures and 3×3 shifted for energies, which are extrapolated from a Gaussian smearing of 0.2 eV. Each energy had a search for lower electronic states. rev-vdW-DF2's also tested for a magnet, and the other methods have spin only where it found one. In a bond or a structure the slab's atoms are marked (s) and the layer's (l), and z is from the slab's highest atom under the layer alone. Atoms count as bonded within 1.22 times the sum of their covalent radii plus 0.1 Å, and hollows of different stacking aren't told apart. Wavenumbers are with the slab held still, so by the reduced mass the stretch of a bond to one of its atoms is too low, by up to about half where that atom is much the lighter. The layer is held still too, so the stretch of a heavy atom's bond to one of its light atoms can be several times too low. The layer's copies are spectators, and whatever the equation names is added to them. Every structure has that same count, which stay whole on the slab but are arranged anew, and its energy is taken against the layer alone, as its own search arranged it, which needn't be the lowest way. What is added can squeeze the spectators into the rest of a small cell, which can cost more than on a wide face at this coverage. Only a metal atom that is added, bare or in a complex, may bond to spectators, and not if one of its ligands is their like. Any other bond to one counts as another species, and so as another step. Whether such a layer would form, or last at a process's temperature, isn't tested here.", "the_layer_alone_in_rev-vdW-DF2": {"copies_by_their_bonds": {"C to 1 Ru (×3)": 2, "C to 1 Ru; C to 2 Ru (×2)": 1}}, "known_errors": ["Against 9 binding energies of H, O and small molecules on Ru, Rh and Ir, derived from measurements, the mean absolute error was 0.33 eV (29% of the mean size) in rev-vdW-DF2, 0.49 (43%) in r²SCAN+rVV10, 0.33 (29%) in optB88-vdW and 0.29 (25%) in RPBE. In rev-vdW-DF2, all of them were too strong. RPBE's error is mostly that of NH₃ and two alkanes, which it binds too weakly or not at all. In rev-vdW-DF2, 7 differences between them of over 0.2 eV (0.61 on average) were 25% off, and 100% had the right sign. So rev-vdW-DF2 missed our pass mark (0.2 eV and 25%, with differences under 50% off and 85% right in sign). Trends between faces are barely tested. No measured case had a halogen, a precursor or a large ligand, or was on Mo or a compound.", "That check is of clean faces. Among spectators only two values were checked, water's binding among O on Ru and CO's barrier to burning among O on Rh (with 0.44 of a layer, against the measured 0.5), and the mean absolute error was 0.18 eV (20% of the mean size) in rev-vdW-DF2, 0.33 (37%) in r²SCAN+rVV10, 0.18 (21%) in optB88-vdW and 0.27 (30%) in RPBE. These are too few for a pass.", "A lower arrangement may exist. A fragment that is no step's reactant has seldom had such a start.", "Of 161 random states and tops on covered faces, a search twice as long from another seed found one lower by over 0.1 eV for 29 (18%), by 1.12 eV at most, and only a higher one for 25. It found one for 1 of the 2 that had none.", "In 14 random cases with no spin in the narrower cells, VASP's r²SCAN+rVV10 gave the saddles' heights over their two ends within 0.008 eV of this program's on average (1.0% of their mean size), and 0.04 eV at worst."], "search": "The learned potential PET-MAD relaxed 72 starts, and then 32 changes to the lowest. Some were set aside, as a spectator broke up (10 starts); it bonded to a spectator (1 start). Another learned potential relaxed the lowest again. DFT relaxed 3 of the proposed structures.", "reaction": "NH3(g) → N* + 1.5 H2(g)", "its_energy_eV": {"covered": {"rev-vdW-DF2": -0.36, "r²SCAN+rVV10": -0.37, "optB88-vdW": -0.33, "RPBE": 0.22, "range": "0.59 eV, 184% of their mean size (0.04 eV without RPBE)", "signs": "differ, but only by RPBE's"}, "clean": {"rev-vdW-DF2": -0.37, "r²SCAN+rVV10": -0.38, "optB88-vdW": -0.38, "RPBE": 0.05}}, "rise_from_the_clean_face_eV": {"rev-vdW-DF2": 0.01, "r²SCAN+rVV10": 0.01, "optB88-vdW": 0.04, "RPBE": 0.17, "range": "0.16 eV, of values near zero (0.03 eV without RPBE)", "signs": "too near zero to tell"}, "in_rev-vdW-DF2": {"bonded": "N to 3 Ru", "bonded_on_the_clean_face": "N to 3 Ru", "bonds_to_the_slab_Å": {"N1–Ru(s)": [1.92, 1.92, 1.93]}, "bader_charge_e": -0.9, "work_function_eV": {"the_layer_alone": 3.92, "with_it": 3.98}, "wavenumbers_cm-1": "465 481 539", "to_the_nearest_spectators_Å": ["N1–H(l) 2.68", "N1–H(l) 3.52", "N1–C(l) 4.31"], "structure_Å": "N1 0.00 0.00 1.01; Ru(s) -1.41 -0.83 0.00; Ru(s) -0.03 1.64 -0.01; Ru(s) 1.41 -0.80 -0.02; H(l) 1.79 1.28 2.53; H(l) 0.43 -3.33 2.07; C(l) -4.16 0.81 1.79"}, "run_times": ["a search for a fragment's layers with the learned potential PET-MAD (136 atoms): 3,846 s on 16 vCPUs (AMD EPYC).", "anneals by molecular dynamics, and relaxations with a learned potential, and not DFT (88 atoms): 125 s on one shared H100.", "relaxations with a learned potential, and not DFT, 2 runs (88 to 89 atoms): 1 to 2 s each on one shared H100.", "rev-vdW-DF2 relaxation of a slab in our DFT code, 7 runs (88 to 89 atoms): 64 to 255 s each on 16 vCPUs (AMD EPYC, Intel Xeon).", "rev-vdW-DF2 single point on a slab in our DFT code, with a search for lower electronic states, 4 runs (88 to 89 atoms): 33 to 585 s each on 16 vCPUs (AMD EPYC, Intel Xeon).", "a search for a fragment's poses with the learned potential PET-MAD (65 atoms): 30 s on 16 vCPUs (AMD EPYC).", "a search for a fragment's poses among spectators with the learned potential PET-MAD (89 atoms): 228 s on 16 vCPUs (Intel Xeon).", "r²SCAN+rVV10 single point on a slab in our DFT code, with a search for lower electronic states, 2 runs (88 to 89 atoms): 179 to 206 s each on 16 vCPUs (Intel Xeon).", "optB88-vdW single point on a slab in our DFT code, with a search for lower electronic states, 2 runs (88 to 89 atoms): 47 to 106 s each on 16 vCPUs (AMD EPYC, Intel Xeon).", "RPBE single point on a slab in our DFT code, with a search for lower electronic states, 2 runs (88 to 89 atoms): 78 to 151 s each on 16 vCPUs (Intel Xeon).", "rev-vdW-DF2 force constants of an adsorbate by finite differences in our DFT code (89 atoms): 95 s on 16 vCPUs (AMD EPYC)."]}